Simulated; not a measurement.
{"formula": "Sc2ZrRh", "space_group": "P4/mmm", "property": "Bader charges", "method": {"name": "r²SCAN, with Bader's analysis of the density", "program": "our DFT code", "known_error": "In our tests on over 100 crystals, our DFT code's and VASP's mean charges of an element differed by 0.01 e in the median, and by about 0.3 e at most, in perchlorates, where our DFT code's match a calculation with all the electrons."}, "notes": ["A Bader charge is not an oxidation state: in a salt it's usually smaller, and in an alloy it also counts how the atoms share the space.", "Our own script averages the atoms' charges, and gives any maximum of the density on a bond between two like atoms of a non-metal or metalloid to those atoms.", "Electrons between the atoms, as in an electride, count as an atom's unless the density has a maximum there."], "caution": "The crystal's structure or ground state is in some doubt; see the notes after the results.", "structure": {"cell": {"a": 3.236, "c": 7.705}, "sites": [["Sc", "2g", 0, 0, 0.2955], ["Zr", "1c", 0.5, 0.5, 0], ["Rh", "1d", 0.5, 0.5, 0.5]], "relaxed_in": "r²SCAN", "starting_structure": "a calculated one from the Alexandria database"}, "values": {"mean_charges_e": {"Sc": 1.35, "Zr": -0.67, "Rh": -2.03}, "mean_basin_volumes_Å3": {"Sc": 12.2, "Zr": 29.7, "Rh": 26.6}}, "ground_state": {"method": "r²SCAN", "program": "our DFT code", "energy_above_hull_meV_per_atom": 67, "magnetic_order": "antiferromagnetic"}, "notes_on_the_results": {"notes": ["The remaining notes are on the crystal's structure and ground state.", "DFT often gives a metal weak moments that the real one lacks, so this one's may not be real."]}, "run_times": {"this_property": ["Our DFT code, r²SCAN single point with Bader charges (4 atoms, 2,700 k-points, spin-polarised): 4.1 min on 4 vCPUs (Intel Xeon)."]}}